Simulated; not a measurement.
{"formula": "MgCdSeS", "space_group": "P3m1", "property": "orbital make-up of the electronic states", "method": {"name": "r²SCAN+rVV10, with Löwdin's projections of the states", "program": "our DFT code", "known_error": "In our tests on 61 crystals, our DFT code and VASP agreed within 0.05 eV on a centre and 1 point on a share nine times in ten, but another choice of orbitals often changes a share by 10 to 60% of itself, and typically moves a centre by 0.1 eV, or by 0.3 for an early metal's d and 0.7 for a metal's p."}, "notes": ["Our DFT code projects the states on free atoms' orbitals, made orthogonal by Löwdin's method, and our own script averages over energy, so counts and shares are approximate.", "A shell's centre is the mean energy of the middle 80% of its filled states, over all its element's atoms, and its marks are the means around their 10% and 90% points. Its count includes its share of the bonds, so a formally empty shell has one too.", "In our tests against measurement (in arXiv:1505.05245 and arXiv:2007.11150), r²SCAN put the d states of Zn and Cd 1.6 to 3.2 eV too high.", "Energies are from the valence-band top, and states are counted down to −17 eV. A shell may have gaps between its marks, so its centre is a mean and needn't be a level. Weight in a distant band can pull a mark far out, and the centre too.", "The shares of the highest filled and the lowest empty state are means over any states that are degenerate with them. Those within 0.3 eV can differ, since a flatter band nearby can outweigh that state.", "These states are calculated without spin–orbit coupling, which would split Se 4p.", "The remaining notes are on the crystal's structure and ground state.", "The gap in r²SCAN+rVV10 is typically 20 to 30% too narrow, by our tests."], "caution": "Some of these results are doubtful; see the notes after them.", "values": {"filled_shells": {"Cd 4d": {"electrons_per_atom": 10.0, "centre_eV": -7.76, "lower_mark_eV": -8.0, "upper_mark_eV": -7.4}, "Se 4p": {"electrons_per_atom": 5.3, "centre_eV": -1.92, "lower_mark_eV": -4.3, "upper_mark_eV": -0.6}, "S 3p": {"electrons_per_atom": 5.4, "centre_eV": -2.46, "lower_mark_eV": -3.8, "upper_mark_eV": -1.3}}, "shares_within_0.3_eV_of_the_valence_band_top_percent": {"Se 4p": 89, "Cd 4d": 5, "S 3p": 3, "the rest": 3}, "shares_within_0.3_eV_of_the_conduction_band_bottom_percent": {"Se 4p": 6, "S 3p": 3, "the rest": 90}, "shares_of_the_highest_filled_state_percent": {"Se 4p": 90, "Cd 4d": 5, "S 3p": 4, "the rest": 2}, "shares_of_the_lowest_empty_state_percent": {"Se 4p": 3, "S 3p": 1, "the rest": 96}}, "structure": {"cell": {"a": 4.158, "c": 6.79}, "sites": [["Mg", "1a", 0, 0, 0], ["Cd", "1b", "1/3", "2/3", 0.4708], ["Se", "1a", 0, 0, 0.6208], ["S", "1b", "1/3", "2/3", 0.0972]], "relaxed_in": "r²SCAN+rVV10", "starting_structure": "a calculated one from the Open Quantum Materials Database"}, "ground_state": {"method": "r²SCAN+rVV10", "program": "our DFT code", "energy_above_hull_meV_per_atom": 64, "magnetic_order": "none"}, "notes_on_the_results": {"notes": ["The rest of the states lies in shells that aren't named, such as most elements' outer s, or in no orbital, as between the atoms. At the conduction-band bottom it is so large that the named shells are a poor description. Most metals' empty p shells aren't projected on, so their neighbours' counts and shares take in part of that weight."]}, "run_times": {"this_property": ["Our DFT code, r²SCAN+rVV10 single point with density of states (4 atoms, 196 k-points, 1,800-point k-mesh for the density of states): 23 s on 4 vCPUs (AMD EPYC)."]}}